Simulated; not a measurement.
{"material": "amorphous Nb₀.₇Y₀.₃O₁.₃₄N₀.₅₇ on Si", "family": "amorphous insulators on silicon, germanium and other cubic channels", "design": {"channel": "Si", "host": "Nb", "guest": "Y", "share": 0.3, "nitrogen": 0.3}, "what": "one periodic stack of amorphous Nb₀.₇Y₀.₃O₁.₃₄N₀.₅₇ and Si(001), with two interfaces", "formula": "Nb28Y12N28O62Si88", "method": "A stack is periodic, with two abrupt interfaces on Si(001), and has no native oxide, interlayer, hydrogen or fixed charge. The insulator has just enough extra anions to take the electrons of the faces' cut bonds. The insulator was melted and quenched between the faces by the learned potential PET-MAD, with every mass set to 25 u, under restraints that keep the channel whole, its back bonds free of anions, the anions apart and the film unpolarised. Then r²SCAN relaxed it for up to about eight steps at one k-point, with the channel's inner planes held, and lined up the two sides by the potentials at their atoms. The insulator's edges are medians over 6 cells of the glass alone, which PET-MAD quenched and r²SCAN relaxed. They are from PBE0 with 1/ε∞ of exact exchange, in one snapshot of PET-MAD's zero-point and 300 K vibrations. The channel's edges are HSE06's at r²SCAN's lattice, with the valence edge raised as spin–orbit coupling raises r²SCAN's. The code is our DFT code, but for the channel's lattice and spin–orbit shift and the glass's ε∞, which are VASP's.", "check_against_measurements": {"summary": "This method failed its check, against internal photoemission from one group on 12 channels and photoemission from seven groups on silicon. Between channels, a change in the insulator's conduction edge over the channel's valence edge was 0.68 eV off (root mean square), where 0.5 was allowed and predicting no change gives 0.70. A change of insulator was 0.69 eV off for electrons, against 0.64, and 0.87 for holes, against 0.92. Without silica, both were about twice as far off as predicting no change. Against internal photoemission, the conduction edges of insulators other than silica lay 0.5 eV too low on silicon, on average, and 0.5 eV too high on germanium. Barriers for holes were 0.7 eV too high on average, and Al₂O₃'s and HfO₂'s on silicon 0.9 to 2.3 eV too high. Nine of the alloy channels weren't compared, SiGe among them. The channel's gap, which the barrier for electrons subtracts, is unchecked, as are the density, the permittivity and the bonds.", "properties": {}}, "caveats": ["The potential feels no long-range field, and it sets where the ions near the interface end up, and so the interface's dipole. Melting eight pairs again in r²SCAN moved their mean barriers by up to 0.7 eV, and the standard errors leave that out.", "A stack has a gap if r²SCAN gives it over 0.3 eV at its one k-point. The others are averaged in, and the mean is unsound if they are the majority.", "By our own rule, a cell is partly crystallised if its cations' strongest Bragg peak is over half a perfect crystal's. Glassy ones have 0.15 to 0.4 of it, and some lie between.", "The hybrid's gaps of these glasses can miss those of real films by about 2 eV either way. Silica's is 9.9 eV against a measured 8.9 (Afanas'ev and Stesmans, 2000)."], "this_stack": {"electron_barrier_ev": null, "hole_barrier_ev": null, "r2scan_gap_at_one_k_point_ev": 0.138}, "mean_of_all_stacks": {"electron_barrier_ev": null, "hole_barrier_ev": null, "percent_with_a_gap": 40.0}, "partly_crystallised": false, "strongest_bragg_peak_of_the_cations": 0.29, "mean_atom_of_the_channel_faces": {"bonds_to_insulator_anions": 2.0, "bonds_to_insulator_cations": 0.0, "bonds_along_the_face": 0.0, "share_with_under_four_bonds": 0.0}, "largest_force_left_ev_angstrom": 0.522, "quench_ps": 14.1, "structure_from_learned_potential": {"lattice_angstrom": [[10.88, 0.0, 0.0], [0.0, 10.88, 0.0], [0.0, 0.0, 31.959]], "sites_fractional": [["Si", 0.9663, 0.9905, 0.4252], ["Si", 0.293, 0.2964, 0.4317], ["Si", 0.0432, 0.5093, 0.4331], ["Si", 0.2205, 0.7286, 0.429], ["Si", 0.5223, 0.0136, 0.4317], ["Si", 0.7117, 0.2296, 0.4201], ["Si", 0.4914, 0.4948, 0.421], ["Si", 0.7764, 0.7673, 0.44], ["Si", 0.1371, 0.3759, 0.3845], ["Si", 0.3792, 0.1274, 0.3862], ["Si", 0.1172, 0.8761, 0.3836], ["Si", 0.3701, 0.6336, 0.383], ["Si", 0.6179, 0.3763, 0.378], ["Si", 0.8659, 0.1277, 0.3813], ["Si", 0.6292, 0.8652, 0.39], ["Si", 0.8782, 0.6163, 0.3928], ["Si", 0.0032, 0.2521, 0.3423], ["Si", 0.2496, 0.0014, 0.3424], ["Si", 0.9937, 0.7429, 0.3433], ["Si", 0.2518, 0.5031, 0.3403], ["Si", 0.4958, 0.2463, 0.3389], ["Si", 0.7441, 0.9939, 0.3416], ["Si", 0.5017, 0.7535, 0.3425], ["Si", 0.7552, 0.5039, 0.3424], ["Si", 0.125, 0.125, 0.2979], ["Si", 0.375, 0.375, 0.2979], ["Si", 0.125, 0.625, 0.2979], ["Si", 0.375, 0.875, 0.2979], ["Si", 0.625, 0.125, 0.2979], ["Si", 0.875, 0.375, 0.2979], ["Si", 0.625, 0.625, 0.2979], ["Si", 0.875, 0.875, 0.2979], ["Si", 0.0, 0.0, 0.2553], ["Si", 0.25, 0.25, 0.2553], ["Si", 0.0, 0.5, 0.2553], ["Si", 0.25, 0.75, 0.2553], ["Si", 0.5, 0.0, 0.2553], ["Si", 0.75, 0.25, 0.2553], ["Si", 0.5, 0.5, 0.2553], ["Si", 0.75, 0.75, 0.2553], ["Si", 0.125, 0.375, 0.2128], ["Si", 0.375, 0.125, 0.2128], ["Si", 0.125, 0.875, 0.2128], ["Si", 0.375, 0.625, 0.2128], ["Si", 0.625, 0.375, 0.2128], ["Si", 0.875, 0.125, 0.2128], ["Si", 0.625, 0.875, 0.2128], ["Si", 0.875, 0.625, 0.2128], ["Si", 0.0, 0.25, 0.1702], ["Si", 0.25, 0.0, 0.1702], ["Si", 0.0, 0.75, 0.1702], ["Si", 0.25, 0.5, 0.1702], ["Si", 0.5, 0.25, 0.1702], ["Si", 0.75, 0.0, 0.1702], ["Si", 0.5, 0.75, 0.1702], ["Si", 0.75, 0.5, 0.1702], ["Si", 0.125, 0.125, 0.1277], ["Si", 0.375, 0.375, 0.1277], ["Si", 0.125, 0.625, 0.1277], ["Si", 0.375, 0.875, 0.1277], ["Si", 0.625, 0.125, 0.1277], ["Si", 0.875, 0.375, 0.1277], ["Si", 0.625, 0.625, 0.1277], ["Si", 0.875, 0.875, 0.1277], ["Si", 0.0014, 0.0014, 0.0854], ["Si", 0.2478, 0.2532, 0.0826], ["Si", 0.005, 0.4923, 0.0862], ["Si", 0.2493, 0.7521, 0.0843], ["Si", 0.4936, 0.0075, 0.0861], ["Si", 0.7483, 0.2538, 0.0844], ["Si", 0.4965, 0.5035, 0.0829], ["Si", 0.749, 0.7482, 0.0875], ["Si", 0.1155, 0.3666, 0.0377], ["Si", 0.3781, 0.1367, 0.0394], ["Si", 0.1304, 0.8863, 0.0423], ["Si", 0.3674, 0.6246, 0.0391], ["Si", 0.6303, 0.3884, 0.0404], ["Si", 0.8743, 0.1219, 0.0435], ["Si", 0.6147, 0.8692, 0.0489], ["Si", 0.8796, 0.6231, 0.0488], ["Si", 0.9647, 0.2549, 0.9937], ["Si", 0.2737, 0.9926, 0.9977], ["Si", 0.0067, 0.7439, 0.0077], ["Si", 0.2058, 0.5297, 0.9992], ["Si", 0.5366, 0.2389, 0.9977], ["Si", 0.7214, 0.0098, 0.0091], ["Si", 0.4761, 0.7778, 0.0016], ["Si", 0.7846, 0.4918, 0.0007], ["O", 0.4471, 0.8404, 0.813], ["Y", 0.4681, 0.4996, 0.5105], ["Nb", 0.519, 0.2074, 0.565], ["O", 0.2723, 0.8153, 0.469], ["Nb", 0.8614, 0.3843, 0.4987], ["Nb", 0.6474, 0.2497, 0.8959], ["N", 0.0431, 0.5416, 0.6623], ["N", 0.619, 0.0657, 0.5673], ["O", 0.5706, 0.3357, 0.5324], ["Nb", 0.2307, 0.5949, 0.7818], ["Y", 0.8881, 0.9663, 0.9172], ["O", 0.302, 0.315, 0.7893], ["O", 0.3847, 0.5622, 0.8108], ["O", 0.6209, 0.1247, 0.4398], ["O", 0.3034, 0.4124, 0.8701], ["N", 0.3742, 0.9185, 0.7281], ["N", 0.834, 0.4248, 0.7319], ["O", 0.7503, 0.7408, 0.4887], ["O", 0.2315, 0.4809, 0.9511], ["Nb", 0.4057, 0.7738, 0.8691], ["Nb", 0.9222, 0.4794, 0.7798], ["O", 0.1131, 0.404, 0.5848], ["Y", 0.5898, 0.6341, 0.8014], ["Nb", 0.4248, 0.7145, 0.598], ["O", 0.2315, 0.0525, 0.9545], ["N", 0.127, 0.6266, 0.4488], ["N", 0.6157, 0.4744, 0.6846], ["O", 0.0804, 0.5281, 0.754], ["O", 0.9779, 0.6565, 0.5841], ["N", 0.8132, 0.0459, 0.6412], ["Y", 0.8512, 0.5591, 0.8912], ["N", 0.6002, 0.9731, 0.6626], ["O", 0.0301, 0.0238, 0.6726], ["N", 0.5274, 0.2655, 0.8555], ["Nb", 0.6815, 0.9558, 0.6055], ["N", 0.2804, 0.3909, 0.6496], ["Nb", 0.9527, 0.2435, 0.8894], ["O", 0.6214, 0.7905, 0.5917], ["O", 0.5073, 0.6939, 0.7413], ["O", 0.9164, 0.8083, 0.9737], ["Nb", 0.6006, 0.4597, 0.6274], ["O", 0.448, 0.221, 0.6978], ["O", 0.0337, 0.0587, 0.4637], ["O", 0.037, 0.6407, 0.9029], ["Nb", 0.7552, 0.027, 0.7013], ["O", 0.7671, 0.3704, 0.8904], ["O", 0.372, 0.8798, 0.9903], ["Nb", 0.9188, 0.2967, 0.6981], ["O", 0.2339, 0.8557, 0.8441], ["O", 0.5696, 0.5645, 0.4571], ["N", 0.8089, 0.1811, 0.7198], ["O", 0.0297, 0.4112, 0.8924], ["O", 0.7826, 0.1311, 0.8878], ["O", 0.8738, 0.3283, 0.6443], ["N", 0.2862, 0.0642, 0.6542], ["Y", 0.2234, 0.0251, 0.4563], ["Y", 0.1316, 0.2928, 0.5271], ["O", 0.872, 0.3738, 0.9884], ["Nb", 0.8556, 0.8013, 0.7789], ["O", 0.9805, 0.8021, 0.8217], ["O", 0.1885, 0.7987, 0.684], ["O", 0.2393, 0.2212, 0.473], ["O", 0.7567, 0.3007, 0.462], ["Nb", 0.2679, 0.4876, 0.5929], ["Nb", 0.4853, 0.0411, 0.7002], ["O", 0.4371, 0.74, 0.6582], ["N", 0.7934, 0.7726, 0.9003], ["O", 0.5615, 0.4202, 0.7864], ["Nb", 0.7376, 0.7521, 0.9526], ["O", 0.5528, 0.2657, 0.9468], ["N", 0.2503, 0.6602, 0.6031], ["O", 0.1062, 0.6401, 0.9911], ["O", 0.5409, 0.6719, 0.8676], ["Nb", 0.1615, 0.4539, 0.6942], ["O", 0.2659, 0.6753, 0.8925], ["Nb", 0.0947, 0.7611, 0.8653], ["N", 0.4596, 0.5375, 0.5948], ["Nb", 0.06, 0.7098, 0.6314], ["Nb", 0.2547, 0.0147, 0.5883], ["O", 0.8538, 0.9255, 0.7387], ["Nb", 0.3708, 0.7339, 0.7124], ["Y", 0.783, 0.7078, 0.5545], ["O", 0.2326, 0.9877, 0.5261], ["O", 0.7082, 0.7999, 0.8025], ["Y", 0.9204, 0.4493, 0.5924], ["N", 0.0628, 0.1474, 0.8603], ["N", 0.0163, 0.4118, 0.4757], ["O", 0.922, 0.2924, 0.5427], ["O", 0.7392, 0.9526, 0.9623], ["N", 0.9762, 0.1886, 0.9448], ["N", 0.4621, 0.9733, 0.4802], ["N", 0.6073, 0.0741, 0.7381], ["Nb", 0.9644, 0.9974, 0.6127], ["O", 0.2918, 0.4335, 0.5366], ["O", 0.1119, 0.8839, 0.6099], ["Y", 0.8087, 0.5869, 0.6817], ["O", 0.1589, 0.0199, 0.7508], ["O", 0.0638, 0.1086, 0.5848], ["O", 0.5552, 0.7454, 0.9603], ["O", 0.2908, 0.0716, 0.8175], ["N", 0.3782, 0.8976, 0.5814], ["O", 0.9223, 0.7653, 0.6589], ["Y", 0.1352, 0.1965, 0.7898], ["Nb", 0.1824, 0.506, 0.8949], ["N", 0.7446, 0.5486, 0.6148], ["N", 0.3389, 0.1775, 0.5809], ["O", 0.8173, 0.5544, 0.8206], ["O", 0.4389, 0.7095, 0.5316], ["N", 0.0941, 0.3022, 0.715], ["O", 0.6268, 0.1222, 0.0026], ["N", 0.2419, 0.7559, 0.7689], ["O", 0.9777, 0.336, 0.8038], ["O", 0.8754, 0.8823, 0.4408], ["O", 0.4122, 0.9125, 0.8989], ["O", 0.8595, 0.6631, 0.7464], ["Nb", 0.1797, 0.9702, 0.693], ["O", 0.1332, 0.5883, 0.833], ["Y", 0.6241, 0.3149, 0.7295], ["Nb", 0.3633, 0.2379, 0.6421], ["Nb", 0.312, 0.9238, 0.7868], ["O", 0.816, 0.5171, 0.5318], ["O", 0.0719, 0.896, 0.9011], ["O", 0.8508, 0.8979, 0.579], ["Y", 0.229, 0.0299, 0.8879], ["Nb", 0.4237, 0.3767, 0.8221], ["N", 0.5327, 0.2773, 0.6203], ["Nb", 0.377, 0.8704, 0.5157], ["N", 0.7651, 0.5776, 0.9571], ["N", 0.3954, 0.3998, 0.4486], ["O", 0.2943, 0.5603, 0.7212]]}, "structure_after_r2scan": {"lattice_angstrom": [[10.88, 0.0, 0.0], [0.0, 10.88, 0.0], [0.0, 0.0, 31.959]], "sites_fractional": [["Si", 0.966, 0.9806, 0.4236], ["Si", 0.2863, 0.289, 0.4264], ["Si", 0.0358, 0.5201, 0.4267], ["Si", 0.231, 0.7294, 0.4304], ["Si", 0.5191, 0.0149, 0.4318], ["Si", 0.7186, 0.2253, 0.4188], ["Si", 0.4846, 0.4884, 0.4204], ["Si", 0.7715, 0.7604, 0.4396], ["Si", 0.1305, 0.3749, 0.3817], ["Si", 0.3753, 0.1222, 0.3852], ["Si", 0.1221, 0.8715, 0.3842], ["Si", 0.3715, 0.6332, 0.3821], ["Si", 0.6191, 0.3736, 0.3783], ["Si", 0.8689, 0.1219, 0.3798], ["Si", 0.6246, 0.8643, 0.3901], ["Si", 0.8726, 0.6222, 0.3893], ["Si", 0.0008, 0.2495, 0.3408], ["Si", 0.2475, 0.9988, 0.3419], ["Si", 0.9949, 0.7448, 0.3427], ["Si", 0.2511, 0.503, 0.3401], ["Si", 0.4956, 0.2451, 0.3395], ["Si", 0.742, 0.991, 0.3416], ["Si", 0.5017, 0.7529, 0.3417], ["Si", 0.7529, 0.5021, 0.3415], ["Si", 0.125, 0.125, 0.2979], ["Si", 0.375, 0.375, 0.2979], ["Si", 0.125, 0.625, 0.2979], ["Si", 0.375, 0.875, 0.2979], ["Si", 0.625, 0.125, 0.2979], ["Si", 0.875, 0.375, 0.2979], ["Si", 0.625, 0.625, 0.2979], ["Si", 0.875, 0.875, 0.2979], ["Si", 0.0, 0.0, 0.2553], ["Si", 0.25, 0.25, 0.2553], ["Si", 0.0, 0.5, 0.2553], ["Si", 0.25, 0.75, 0.2553], ["Si", 0.5, 0.0, 0.2553], ["Si", 0.75, 0.25, 0.2553], ["Si", 0.5, 0.5, 0.2553], ["Si", 0.75, 0.75, 0.2553], ["Si", 0.125, 0.375, 0.2128], ["Si", 0.375, 0.125, 0.2128], ["Si", 0.125, 0.875, 0.2128], ["Si", 0.375, 0.625, 0.2128], ["Si", 0.625, 0.375, 0.2128], ["Si", 0.875, 0.125, 0.2128], ["Si", 0.625, 0.875, 0.2128], ["Si", 0.875, 0.625, 0.2128], ["Si", 0.0, 0.25, 0.1702], ["Si", 0.25, 0.0, 0.1702], ["Si", 0.0, 0.75, 0.1702], ["Si", 0.25, 0.5, 0.1702], ["Si", 0.5, 0.25, 0.1702], ["Si", 0.75, 0.0, 0.1702], ["Si", 0.5, 0.75, 0.1702], ["Si", 0.75, 0.5, 0.1702], ["Si", 0.125, 0.125, 0.1277], ["Si", 0.375, 0.375, 0.1277], ["Si", 0.125, 0.625, 0.1277], ["Si", 0.375, 0.875, 0.1277], ["Si", 0.625, 0.125, 0.1277], ["Si", 0.875, 0.375, 0.1277], ["Si", 0.625, 0.625, 0.1277], ["Si", 0.875, 0.875, 0.1277], ["Si", 0.003, 0.9992, 0.0852], ["Si", 0.2509, 0.2507, 0.0826], ["Si", 0.0059, 0.4912, 0.0863], ["Si", 0.2515, 0.7497, 0.0841], ["Si", 0.4956, 0.0062, 0.0861], ["Si", 0.7498, 0.2518, 0.0844], ["Si", 0.499, 0.5009, 0.0828], ["Si", 0.751, 0.7465, 0.0868], ["Si", 0.1176, 0.3641, 0.0379], ["Si", 0.3832, 0.1349, 0.0389], ["Si", 0.1327, 0.8834, 0.0419], ["Si", 0.3714, 0.622, 0.0384], ["Si", 0.634, 0.3863, 0.0397], ["Si", 0.8747, 0.1193, 0.0433], ["Si", 0.6159, 0.8675, 0.0484], ["Si", 0.8819, 0.6211, 0.0478], ["Si", 0.9678, 0.2526, 0.9947], ["Si", 0.2799, 0.9881, 0.9987], ["Si", 0.0134, 0.7381, 0.007], ["Si", 0.21, 0.5246, 0.9993], ["Si", 0.5431, 0.2369, 0.9971], ["Si", 0.7226, 0.0065, 0.0084], ["Si", 0.4804, 0.7743, 0.0005], ["Si", 0.7886, 0.4879, 0.9995], ["O", 0.4642, 0.821, 0.8167], ["Y", 0.5293, 0.5153, 0.5169], ["Nb", 0.5547, 0.208, 0.5667], ["O", 0.2782, 0.8136, 0.4701], ["Nb", 0.8621, 0.3756, 0.5007], ["Nb", 0.6599, 0.2448, 0.8983], ["N", 0.0644, 0.5294, 0.6592], ["N", 0.6573, 0.0646, 0.5708], ["O", 0.5959, 0.3265, 0.5277], ["Nb", 0.2472, 0.5902, 0.7818], ["Y", 0.9027, 0.9582, 0.9204], ["O", 0.3259, 0.2967, 0.7888], ["O", 0.3989, 0.5517, 0.8113], ["O", 0.6216, 0.1233, 0.4359], ["O", 0.3083, 0.4023, 0.8681], ["N", 0.4015, 0.914, 0.7328], ["N", 0.8631, 0.4306, 0.7288], ["O", 0.7539, 0.7312, 0.4884], ["O", 0.2381, 0.4703, 0.9513], ["Nb", 0.4215, 0.7625, 0.8725], ["Nb", 0.9485, 0.4777, 0.7784], ["O", 0.156, 0.4282, 0.5748], ["Y", 0.6004, 0.6287, 0.8035], ["Nb", 0.4629, 0.7364, 0.5987], ["O", 0.2393, 0.0504, 0.9555], ["N", 0.1414, 0.6163, 0.4449], ["N", 0.6474, 0.4897, 0.6845], ["O", 0.1053, 0.5216, 0.7514], ["O", 0.0039, 0.6401, 0.5776], ["N", 0.8378, 0.0245, 0.6474], ["Y", 0.8605, 0.5531, 0.8909], ["N", 0.616, 0.9761, 0.6658], ["O", 0.0586, 0.997, 0.6786], ["N", 0.5444, 0.2622, 0.8563], ["Nb", 0.7053, 0.9536, 0.61], ["N", 0.3061, 0.3864, 0.6458], ["Nb", 0.9621, 0.2349, 0.8919], ["O", 0.6458, 0.7841, 0.5944], ["O", 0.5284, 0.6865, 0.7431], ["O", 0.9266, 0.8007, 0.9713], ["Nb", 0.6339, 0.4637, 0.6277], ["O", 0.483, 0.2263, 0.6969], ["O", 0.0258, 0.0419, 0.464], ["O", 0.0478, 0.63, 0.9028], ["Nb", 0.7715, 0.0298, 0.7068], ["O", 0.7806, 0.3634, 0.8903], ["O", 0.3747, 0.8743, 0.9887], ["Nb", 0.9478, 0.2978, 0.697], ["O", 0.2503, 0.8431, 0.8461], ["O", 0.5728, 0.5587, 0.453], ["N", 0.8344, 0.1848, 0.7191], ["O", 0.0386, 0.4028, 0.891], ["O", 0.7938, 0.1249, 0.8907], ["O", 0.9079, 0.3061, 0.642], ["N", 0.3221, 0.0625, 0.6607], ["Y", 0.2164, 0.0306, 0.4663], ["Y", 0.1681, 0.3904, 0.5091], ["O", 0.875, 0.3698, 0.9858], ["Nb", 0.8748, 0.7953, 0.7813], ["O", 0.9953, 0.8024, 0.8254], ["O", 0.2287, 0.7958, 0.6842], ["O", 0.2199, 0.2302, 0.469], ["O", 0.7755, 0.2812, 0.4613], ["Nb", 0.3181, 0.4914, 0.5928], ["Nb", 0.5059, 0.0457, 0.7042], ["O", 0.4663, 0.738, 0.6598], ["N", 0.799, 0.7683, 0.8989], ["O", 0.5759, 0.4156, 0.7858], ["Nb", 0.7418, 0.7473, 0.9509], ["O", 0.5561, 0.2756, 0.9466], ["N", 0.2796, 0.6547, 0.6053], ["O", 0.1124, 0.6353, 0.9892], ["O", 0.5544, 0.6567, 0.8702], ["Nb", 0.1891, 0.448, 0.6907], ["O", 0.2756, 0.6623, 0.8929], ["Nb", 0.1091, 0.7534, 0.8675], ["N", 0.5012, 0.5467, 0.5924], ["Nb", 0.1, 0.6933, 0.6221], ["Nb", 0.2692, 0.0329, 0.5961], ["O", 0.8669, 0.9257, 0.7436], ["Nb", 0.3952, 0.7289, 0.7128], ["Y", 0.8075, 0.6981, 0.5562], ["O", 0.2432, 0.9796, 0.5306], ["O", 0.7231, 0.7876, 0.8013], ["Y", 0.9611, 0.4331, 0.5939], ["N", 0.0716, 0.1392, 0.8617], ["N", 0.9904, 0.4434, 0.4708], ["O", 0.9689, 0.3047, 0.5384], ["O", 0.7487, 0.9425, 0.9629], ["N", 0.9892, 0.1822, 0.9468], ["N", 0.4624, 0.9795, 0.48], ["N", 0.6285, 0.0819, 0.7427], ["Nb", 0.9854, 0.9561, 0.6222], ["O", 0.3451, 0.4618, 0.5327], ["O", 0.1409, 0.8576, 0.6075], ["Y", 0.8437, 0.5967, 0.6801], ["O", 0.1855, 0.012, 0.756], ["O", 0.0933, 0.0796, 0.5987], ["O", 0.5568, 0.7418, 0.9584], ["O", 0.3129, 0.0598, 0.8226], ["N", 0.3971, 0.8931, 0.5836], ["O", 0.9616, 0.7699, 0.6517], ["Y", 0.155, 0.1838, 0.7937], ["Nb", 0.1923, 0.4952, 0.8953], ["N", 0.7855, 0.5436, 0.6142], ["N", 0.3823, 0.1618, 0.5783], ["O", 0.8411, 0.551, 0.8191], ["O", 0.4625, 0.7179, 0.5325], ["N", 0.123, 0.2983, 0.7119], ["O", 0.6323, 0.1179, 0.9951], ["N", 0.2593, 0.752, 0.7699], ["O", 0.0022, 0.3302, 0.7992], ["O", 0.8702, 0.8738, 0.4363], ["O", 0.4262, 0.9052, 0.9], ["O", 0.8992, 0.6664, 0.7457], ["Nb", 0.2157, 0.9625, 0.6971], ["O", 0.1413, 0.5829, 0.8308], ["Y", 0.6496, 0.3226, 0.7283], ["Nb", 0.3958, 0.233, 0.6401], ["Nb", 0.3295, 0.9153, 0.7898], ["O", 0.7889, 0.5023, 0.5315], ["O", 0.0863, 0.8857, 0.9035], ["O", 0.8677, 0.8859, 0.582], ["Y", 0.2414, 0.0207, 0.8902], ["Nb", 0.4404, 0.3672, 0.8221], ["N", 0.5727, 0.2845, 0.6214], ["Nb", 0.3861, 0.8737, 0.5182], ["N", 0.7707, 0.5731, 0.9555], ["N", 0.3796, 0.3984, 0.4439], ["O", 0.3161, 0.5578, 0.7207]]}, "definitions": "The barrier for holes is the channel's valence edge less the insulator's, and that for electrons is the insulator's conduction edge less the channel's. By our own rule, the glass's valence edge passes over one filled level for every 20 anions, which in oxides usually puts it 0.2 to 0.7 eV under the highest, and with nitrogen can put it further. Its conduction edge passes over up to as many empty levels that are spread over fewer than ten atoms.", "notes_on_the_results": {"why_null": "Most of this design's stacks have no gap, so charge can cross their interfaces and pin the line-up. The mean barriers are left null, as are those of each stack with no gap."}, "run_times": ["r²SCAN and HSE06 on the channel's crystal in our DFT code (8 atoms): 26 s on 16 vCPUs (Intel Xeon).", "melt, quench and vibrations of the glass with PET-MAD, 6 runs (96 atoms): 1,464 to 1,773 s each on 4 vCPUs (AMD EPYC, Intel Xeon).", "r²SCAN relaxation of the glass in our DFT code, 6 runs (96 atoms): 224 to 1,170 s each on 16 vCPUs (AMD EPYC, Intel Xeon).", "levels of the glass in our DFT code, once with HSE06 and twice with dielectric-dependent PBE0, 6 runs (96 atoms): 189 to 603 s each on 16 vCPUs (AMD EPYC, Intel Xeon).", "melt and quench of the insulator on the channel with PET-MAD, 10 runs (218 atoms): 532 to 1,165 s each on 16 vCPUs (AMD EPYC, Intel Xeon).", "r²SCAN relaxation of the stack in our DFT code, 10 runs (218 atoms): 126 to 429 s each on 16 vCPUs (AMD EPYC, Intel Xeon)."]}